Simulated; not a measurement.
{"formula": "Sr3Co2TiO9", "space_group": "C2", "property": "relaxed structure and formation energy", "method": {"name": "r²SCAN+U (U = 2.3 eV on Co and 1.4 eV on Ti)", "program": "dft", "known_error": "On oxides and halides with a U in our tests, it missed measured formation enthalpies by 0.03 eV per atom and volumes by 1% on average. Its competing phases and elements may have used any of our builds. Put on one zero, their energies agreed within 0.13 meV per atom in nine of ten, but about one magnetic run in fifty ended in another state."}, "notes": ["A learned potential took the relaxation's first steps, and DFT finished it. No distortion of lower symmetry was looked for, except any that an order of spins or orbitals brings, so the crystal may be unstable against one.", "The hull is built from a list of measured and predicted phases of these elements, in the same method. Most of those were relaxed by a learned potential and then loosely by DFT, which in a few left the potential's cell as it was.", "The energies of the metals with a U, and of O₂, F₂ and Cl₂, each have a shift that is fitted to measured formation enthalpies.", "The states at the Fermi level are averaged over about 0.1 eV.", "A label such as Sr1 counts that element's sites, in the structure's order.", "The formation energy is relative to fcc Sr (ferromagnetic in r²SCAN, unlike the real metal; the moments lower that metal by about 8 meV per Sr atom), Co's fitted energy, Ti's fitted energy and O₂'s fitted energy.", "Our list of phases has no other structure of this formula, so none was compared.", "r²SCAN+U can choose the wrong magnetic order, or give one to a crystal that really has none.", "With a U, an order of the d orbitals can distort a crystal far more than it really does."], "caution": "Some of these results are doubtful; see the notes after them.", "structure": {"cell": {"a": 9.523, "b": 5.466, "c": 6.691, "beta": 91}, "sites": [["Sr", "2a", 0, 0, 0], ["Sr", "4c", 0.1655, 0.4964, 0.3301], ["Co", "4c", 0.1671, 0.4962, 0.8332], ["Ti", "2b", 0, 0.0031, 0.5], ["O", "2a", 0, 0.5157, 0], ["O", "4c", 0.0845, 0.2282, 0.6697], ["O", "4c", 0.0913, 0.7212, 0.6675], ["O", "4c", 0.1626, 0.9815, 0.3317], ["O", "4c", 0.2448, 0.2803, 0.0006]], "relaxed_in": "r²SCAN+U (U = 2.3 eV on Co and 1.4 eV on Ti)", "before_relaxation": {"source": "a calculated one from the Alexandria database", "space_group": "P-3m1", "cell": {"a": 5.494, "c": 6.737}, "sites": [["Sr", "1a", 0, 0, 0], ["Sr", "2d", "1/3", "2/3", 0.3309], ["Co", "2d", "1/3", "2/3", 0.8367], ["Ti", "1b", 0, 0, 0.5], ["O", "3e", 0.5, 0, 0], ["O", "6i", 0.1676, 0.8324, 0.6684]]}}, "values": {"formation_energy_eV_per_atom": -2.4, "energy_above_hull_meV_per_atom": 50, "band_gap_eV": 0.0, "states_at_fermi_level_per_eV_per_atom": 0.09, "unenhanced_sommerfeld_coefficient_mJ_per_K2_per_mol_of_atoms": 0.21, "density_g_per_cm3": 5.46, "volume_Å3_per_atom": 11.61, "magnetic_order": "ferromagnetic", "kind_of_order_is_decided_in_this_method": true, "net_moment_μB_per_formula_unit": 6.06, "dimensions_of_bonding": 3, "is_polar": true, "nearest_neighbours_Å": {"Co–O": 1.78, "Ti–O": 1.85, "Sr–O": 2.62}, "neighbours": {"Sr1 and Sr2": "12 O at 2.62 to 2.85 Å [SrO₁₂ cuboctahedron]", "Co": "6 O at 1.78 to 2.08 Å [CoO₆ octahedron, uneven bonds]", "Ti": "6 O (2 at 1.85, 2 at 1.93 and 2 at 2.09 Å) [TiO₆ octahedron, uneven bonds, angles 85 to 97°]", "O1": "2 Co at 1.96 Å (174° apart) and 4 Sr (1 at 2.65, 2 at 2.69 and 1 at 2.82 Å)", "O2 and O4": "1 Ti at 1.85 to 1.93 Å, 1 Co at 1.98 Å (Ti–O–Co 174°) and 4 Sr at 2.65 to 2.82 Å", "O3": "1 Co at 1.80 Å, 1 Ti at 2.09 Å (Co–O–Ti 174°) and 4 Sr at 2.68 to 2.85 Å", "O5": "2 Co at 1.78 and 2.08 Å (173° apart) and 4 Sr at 2.62 to 2.85 Å"}, "shortest_distances_of_other_pairs_Å": {"Sr–Co": 3.33, "Sr–Ti": 3.33, "Sr–Sr": 3.82, "Co–Ti": 3.83, "Co–Co": 3.85}, "lowest_mixture_of_other_formulas": [{"formula": "SrTiO3", "space_group": "I4/mcm", "share_of_atoms": 0.333, "formation_energy_eV_per_atom": -3.459, "structure_is_from": "the Materials Project"}, {"formula": "Sr6Co5O15", "space_group": "R3", "share_of_atoms": 0.315, "formation_energy_eV_per_atom": -2.112, "structure_is_from": "the Materials Project"}, {"formula": "SrCo3O6", "space_group": "C2", "share_of_atoms": 0.242, "formation_energy_eV_per_atom": -1.619, "structure_is_by_analogy": true}, {"formula": "SrO2", "space_group": "C2/c", "share_of_atoms": 0.109, "formation_energy_eV_per_atom": -2.196, "structure_is_from": "OQMD"}], "energy_above_that_mixture_meV_per_atom": 50}, "notes_on_the_results": {"notes": ["The crystal's relaxation began in space group P-3m1 with 15 atoms in the primitive cell, and didn't keep that symmetry.", "Through its 12 O, Sr1 shares faces with 6 Sr, 6 Co and 2 Ti, and corners with 12 Sr. Through its 12 O, Sr2 shares faces with 6 Sr, 5 Co and 3 Ti, and corners with 12 Sr. Through its 6 O, Co shares faces with 8 Sr, and corners with 3 Co (Co–O–Co 173 to 174°) and 3 Ti. Through its 6 O, Ti shares faces with 8 Sr, and corners with 6 Co.", "The SrO₂ in the mixture lies 9 meV per atom below a measured form, which is in space group I4/mmm (COD 1010114).", "Occupations of the d shells' natural orbitals, out of 1 for each spin, with U = 2.3 eV on Co and 1.4 eV on Ti: Co, majority 1.00 × 3, 0.94, 0.79 and minority 0.99, 0.43, 0.29, 0.27, 0.23; Ti, majority 0.30 × 2, 0.20, 0.19 × 2 and minority 0.27 × 2, 0.20 × 3.", "The electrons with a U may settle in several states, and this is the lowest that a search found in this cell. The orbitals with a U have less symmetry than the starting structure, and the atoms were free to follow.", "It has no gap, as the valence and conduction bands overlap, by at least 0.32 eV.", "The crystal comes out as a metal with its U, which suits insulators: a U favours moments, and an order of charges or orbitals that would open a gap can be missed."]}, "run_times": {"relaxation_and_ground_state": ["The learned potential PET-OMat, first guess at the structure, which DFT may not use (15 atoms): 8 s on 4 vCPUs (AMD EPYC).", "r²SCAN+U single point, 12 runs (15 atoms): from 14 s (144 k-points, light settings) to 44 s (72 k-points, spin-polarised) on 4 vCPUs (AMD EPYC), summing to 6.0 min.", "r²SCAN+U single point, 14 runs (spin-polarised): from 13 s (15 atoms, 144 k-points, light settings) to 2.2 min (30 atoms, 243 k-points) on 16 vCPUs, summing to 12 min.", "r²SCAN+U search for the lowest filling of the orbitals, 3 runs (15 atoms, 18 k-points, spin-polarised, light settings): 16 s to 6.5 min each on 4 vCPUs (AMD EPYC), summing to 11 min.", "r²SCAN+U relaxation, 8 runs: from 23 s (15 atoms, 240 k-points, 4 steps) to 7.1 min (60 atoms, 80 k-points, spin-polarised, 8 steps) on 16 vCPUs (AMD EPYC), summing to 15 min.", "r²SCAN+U single point with band energies, 4 runs (15 atoms, 486 k-points, spin-polarised): from 43 s (bands at 16 k-points) to 81 s (bands at 320 k-points) on 16 vCPUs (AMD EPYC), summing to 3.6 min.", "Together these used 9.2 vCPU-hours."]}}